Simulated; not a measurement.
{"defect": "Al in place of Hf", "place": "0.6 Å into the monoclinic HfO₂ from interface 2, monoclinic HfO₂(001) over amorphous SiO₂", "stack": "monoclinic HfO₂(001) on amorphous SiO₂", "series": ["an impurity on one Hf site of monoclinic HfO₂ (at atom Hf4) in a stack of monoclinic HfO₂(001) on amorphous SiO₂, by its element"], "model": "The clean cell has 267 atoms and is 11.5 × 11.6 Å in the plane. It repeats 13 Å of monoclinic HfO₂ and 14 Å of amorphous SiO₂, with no vacuum. The periodic stack has 13 Å of monoclinic HfO₂(001), at its own lattice, and 14 Å of amorphous SiO₂, with two abrupt interfaces and no hydrogen. The glass was melted and quenched between the crystal's faces, with springs to keep the crystal whole, on the learned potential NEP89, and then annealed on the learned potential PET-MAD, while a restraint kept the layers from polarising along the normal. This one was chosen from 8 that r²SCAN relaxed, by their energies, gaps, built-in fields and odd coordinations. r²SCAN aged it by keeping whichever of 377 local disturbances lowered it, and relaxed its atoms and its period. It is one model of many possible local structures.", "method": "Plane-wave PAW DFT in our DFT code, with waves that fade out about a cutoff of 510 eV and end at 561, the one k-point (¼, ¼, ¼) and 0.01 eV of Gaussian smearing. The meta-GGA r²SCAN and the screened hybrid HSE06 each relaxed all the atoms, at a fixed lattice. The learned potential PET-MAD, which knows no charge, relaxed 48 starts near this site and proposed 24 forms. Rough neutral single points, and then the relaxed states' orbitals, suggested which charges could be stable with the Fermi level between about -0.6 and 6.9 eV on HSE06's scale below. No charge past ±4 was tried, nor past ±2 in a cell that differs from the clean one only by an O atom or an added H. r²SCAN relaxed the likeliest forms, and some that were built by rule, with the charge +1, 0 or −1. In each charge that it held, it also relaxed any new form among the lowest two that another learned potential found from those forms and 32 or more distortions. That search had two rounds, whose starts and forms are counted together, repeats included. The second had more and other distortions, and handed up to twice as many forms to r²SCAN. HSE06 relaxed the lowest of them and further starts, with the charge +1, 0 or −1. Each charge's lowest state was then solved again, in every functional, with a free spin and a search for lower electronic states. A charge counts only if it stays at the defect. Its periodic images are removed by this study's own solution of Komsa and Pasquarello's model, with a Gaussian charge and a fitted dipole between layers of calculated permittivity, lined up at the far atoms. As a check, HSE06 relaxed each state again in a cell of twice the area, without that search. A layer's band edges are calculated apart, in the same functional on a k-mesh, and lined up by the potential at its inner atoms. They are the bulk material's, and lack a thin layer's confinement, though a monolayer's are those of the lone sheet. A crystal's have r²SCAN's shift from spin–orbit coupling, which nothing else has, and a glass's lie in the tails of its bands. No energy has vibrations or temperature.", "known_errors": "Against 10 measured levels of dangling bonds at Si and SiC under SiO₂, HSE06 was 0.58 eV off on average (28% of the gap). That failed our check, as it did no better between like cases than predicting no change. On Si its +1/0 levels were on average 0.31 eV too low (28%), and its 0/−1 levels 0.13 eV too high (12%). On SiC those of a C adatom over a second-layer C, which may not be the measured centre, were 2.01 eV too high (62%). Against 46 measured levels of main-group defects in bulk crystals, placed in the middle of such stacks' channels, HSE06 gave a value for 43, and was 0.13 eV off on average (7% of the gap). That missed our marks, but beat predicting no change between like cases. Against 24 measured levels of transition metals placed likewise, HSE06 was 0.18 eV off on average (13% of the gap). That passed our check. Against 9 measured levels in insulators, which are less surely assigned, HSE06 gave a value for 7, and was 0.54 eV off on average (8% of the insulator's calculated gap), mostly too low. That missed our marks, but beat predicting no change between like cases. Against 36 measured valence offsets at insulators, HSE06 was 0.73 eV off on average (36% of their size), mostly too low. That missed our marks, but beat predicting no change between like cases. HSE06's isotropic hyperfine couplings were a median of 22% from 9 measured ones. That missed our marks, but beat predicting no change between like cases. This stack's HSE06 barrier for holes from monoclinic HfO₂ into amorphous SiO₂, as a mean over its interfaces, is 0.44 eV (43%) under the median of 2 laboratories' measurements. A 4×4 k-mesh moved r²SCAN's formation energies of seven defects by up to 0.03 eV (about 1%) in a stack on Si that is 12 Å wide, and a Si vacancy's by 0.18 eV (about 5%) in one of 11 Å. The search for forms had one round unless the method says two, and it can miss a lower one, above all in a glass. After one round, a harder search put some charge over 0.1 eV lower in r²SCAN in 18 of 70 random defects, by 0.55 eV on average (19% of those formation energies) and up to 1.3. After two, a third round did so in 8 of 50 others, by 0.47 eV on average (23% of those formation energies) and up to 1.0. A state with fewer than two unpaired electrons had our DFT code's light search for lower electronic states, and its standard one lowered none of 180 such states. In 139 defects, VASP's r²SCAN levels on the same structures differed by 0.02 eV on average (0.8% of the first layer's HSE06 gap).", "notes": ["In HSE06's charge +1 the stack's own anions have bonded to each other (O137–O139), which takes two holes. A level that makes such a bond may be the stack's own, and the search reaches it beside only some defects."], "conventions": "Edges, levels and orbitals count from each functional's own valence edge of monoclinic HfO₂, where that layer comes nearest to the defect. A formation energy has the Fermi level there, and exchanges atoms with fcc Al and hcp Hf. A solid element has its r²SCAN structure, a dense k-mesh, and no spin unless it's Cr, Mn, Fe, Co or Ni. A hybrid's energy for a metal is a doubtful zero, as the program often warned there of an unstable state, and its search lowered Co and Ni by 0.1 to 0.3 eV an atom. Atoms keep their numbers in the clean stack. The near atoms' places count from the defect's centre, with z across the layers. Each is at its periodic image nearest that, so a bond may cross the cell's edge. An IAO charge is an atom's charge in our DFT code's intrinsic atomic orbitals. A distortion includes any shift of whole layers against each other, which so small a cell can exaggerate.", "the_site_in_the_clean_stack_in_HSE06": {"atoms": [{"atom": "Hf4", "bonds_angstrom": ["O 1.932", "O 1.947", "O 2.048", "O 2.155", "O 2.272", "O 2.478", "O 2.699"], "iao_charge": 1.6}]}, "band_edges_eV": {"HSE06": {"monoclinic HfO₂": {"valence": 0.0, "conduction": 5.68}, "amorphous SiO₂": {"valence": -0.61, "conduction": 6.86}}, "HISS": {"monoclinic HfO₂": {"valence": 0.0, "conduction": 6.51}, "amorphous SiO₂": {"valence": -0.67, "conduction": 7.87}}, "TASK": {"monoclinic HfO₂": {"valence": 0.0, "conduction": 5.51}, "amorphous SiO₂": {"valence": -0.54, "conduction": 7.95}}, "r²SCAN": {"monoclinic HfO₂": {"valence": 0.0, "conduction": 4.58}, "amorphous SiO₂": {"valence": -0.5, "conduction": 5.86}}, "G₀W₀ from HSE06, in the bulk crystal, on HSE06's scale, with no like correction to the defect's levels": {"known_error": "G₀W₀'s edges aren't shown to be better than the hybrids'. It has no vertex terms or vibrations, its gap of Si is 1.41 eV, or 26% over the 1.12 measured at room temperature, and a start from r²SCAN made seven crystals' gaps 6 to 15% narrower.", "monoclinic HfO₂": {"valence": -0.84, "conduction": 5.76}}}, "lowest held charges as the Fermi level rises through the gap of monoclinic HfO₂": {"HSE06": ["+1", "0", "−1"], "HISS": ["+1", "−1"], "TASK": ["0", "−1"], "r²SCAN": ["0", "−1"]}, "charge_transition_levels": [{"charges": "+1/0", "eV": {"HSE06": 1.02, "HISS": 1.6, "TASK": -0.04}, "against monoclinic HfO₂": {"in the gap": ["HSE06", "HISS"], "under the valence edge": ["TASK"]}, "in_HSE06": {"both_charges_can_be_the_lowest": true, "mass_weighted_distortion_angstrom_root_u": 4.5, "note": "The two charges differ in their bonds, so the distortion and any relaxation energy include that rebonding, which may have a barrier.", "from the edges of monoclinic HfO₂, eV": {"over_valence": 1.02, "under_conduction": 4.66}, "from the edges of amorphous SiO₂, eV": {"over_valence": 1.63, "under_conduction": 5.84}, "at the fixed atoms of charge +1": {"vertical_level_eV": 5.61, "relaxation_energy_eV": 4.59}, "eV in a cell of twice the area": 1.05}}, {"charges": "0/−1", "eV": {"HSE06": 1.07, "HISS": 1.47, "TASK": 0.27, "r²SCAN": 0.46}, "against monoclinic HfO₂": {"in the gap": ["HSE06", "HISS", "TASK", "r²SCAN"]}, "in_HSE06": {"both_charges_can_be_the_lowest": true, "mass_weighted_distortion_angstrom_root_u": 3.8, "from the edges of monoclinic HfO₂, eV": {"over_valence": 1.07, "under_conduction": 4.61}, "from the edges of amorphous SiO₂, eV": {"over_valence": 1.68, "under_conduction": 5.79}, "at the fixed atoms of charge 0": {"vertical_level_eV": 3.03, "relaxation_energy_eV": 1.96}, "eV in a cell of twice the area": 1.06}}], "U = E(q+1) + E(q−1) − 2E(q), in eV, by q": {"0": {"HSE06": 0.05, "HISS": -0.13, "TASK": 0.31}}, "charge_states": [{"charge": "+1", "formation_energy_eV": {"HSE06": 3.7, "HISS": 3.45}, "in_HSE06": {"net_spin_moment_mu_B": 0, "atoms": [{"atom": "Al268", "bonds_angstrom": {"O131": 1.725, "O203": 1.747, "O126": 1.831, "O209": 1.899}, "bond_angles_degrees": [82.6, 100.7, 103.6, 107.7, 123.5, 139.2], "iao_charge": 1.32}], "new_bonds_angstrom": {"O126–Al268": 1.83, "O131–Al268": 1.72, "O137–O139": 1.46, "O203–Al268": 1.75, "O209–Al268": 1.9}, "largest_move_of_a_host_atom_angstrom": {"within 5 Å": 0.95, "beyond": 0.37}, "included_correction_for_periodic_images_eV": 0.08, "near_atoms_angstrom": {"Al268": [-0.03, -0.01, 0.05], "O131": [1.63, 0.48, -0.02], "O203": [-0.93, -0.52, -1.35], "O126": [-0.13, -1.51, 1.09], "O209": [-0.98, 1.61, -0.24], "O120": [-0.57, 1.92, 2.15], "Si180": [-2.33, 1.63, -1.11], "Si188": [-0.74, -1.46, -2.62], "O101": [-2.27, -0.29, 2.12], "O143": [2.34, -2.41, -0.33], "Hf7": [2.96, 1.38, 1.0], "O134": [0.27, -2.66, -2.19], "Hf8": [0.88, -3.34, 0.77], "O137": [-3.42, 0.28, -0.96], "O99": [2.06, 1.0, 2.82], "Hf14": [-1.19, -1.87, 3.0], "Hf9": [-1.39, 3.44, 1.02]}}, "change of HSE06's formation energy in a cell of twice the area, eV": -0.02}, {"charge": "0", "formation_energy_eV": {"HSE06": 4.72, "HISS": 5.05, "r²SCAN": 4.55}, "in_HSE06": {"net_spin_moment_mu_B": 1, "atoms": [{"atom": "Al268", "bonds_angstrom": {"O203": 1.719, "O131": 1.723, "O126": 1.844, "O209": 1.888}, "bond_angles_degrees": [86.1, 102.4, 105.6, 107.4, 118.8, 135.9], "iao_charge": 1.32}, {"atom": "O139", "bonds_angstrom": {"Si172": 1.641, "Hf1": 2.225}, "bond_angles_degrees": [133.0], "iao_charge": -0.66, "iao_charge_in_the_clean_stack": -0.88}, {"atom": "O137", "bonds_angstrom": {"Si180": 1.643, "Hf10": 2.16}, "bond_angles_degrees": [135.6], "iao_charge": -0.7, "iao_charge_in_the_clean_stack": -0.87}], "new_bonds_angstrom": {"O126–Al268": 1.84, "O131–Al268": 1.72, "O203–Al268": 1.72, "O209–Al268": 1.89}, "largest_move_of_a_host_atom_angstrom": {"within 5 Å": 0.66, "beyond": 0.22}, "hirshfeld_spins": {"O139": 0.49, "O137": 0.39}, "hyperfine_couplings_MHz": [{"atom": "O139", "isotope": "O-17", "isotropic": -66.4, "principal_values": [-245.2, 22.6, 23.4]}, {"atom": "O137", "isotope": "O-17", "isotropic": -65.3, "principal_values": [-209.4, 6.4, 7.0]}, {"atom": "O258", "isotope": "O-17", "isotropic": -11.0, "principal_values": [-23.4, -4.8, -4.7]}, {"atom": "Si172", "isotope": "Si-29", "isotropic": 20.7, "principal_values": [19.6, 20.9, 21.7]}], "localised_orbitals": [{"eV": 2.36, "spin": "down", "filling": 0.0, "share_on_the_near_atoms": 0.42, "largest_shares": {"O139": 0.46, "O137": 0.36}}], "included_correction_for_periodic_images_eV": 0.0, "near_atoms_angstrom": {"Al268": [0.0, 0.0, 0.0], "O203": [-0.71, -0.52, -1.48], "O131": [1.66, 0.47, 0.01], "O126": [-0.16, -1.5, 1.06], "O209": [-0.97, 1.6, -0.24], "O120": [-0.58, 1.94, 2.15], "Si180": [-2.39, 1.53, -1.05], "O101": [-2.27, -0.27, 2.17], "Si188": [-0.72, -1.49, -2.7], "O137": [-3.19, 0.13, -0.77], "O143": [2.31, -2.41, -0.35], "Hf7": [2.96, 1.4, 1.02], "Hf8": [0.87, -3.33, 0.74], "O134": [0.25, -2.74, -2.32], "O99": [2.05, 1.02, 2.85], "Hf14": [-1.2, -1.86, 2.99], "Hf9": [-1.42, 3.43, 0.99], "Hf10": [-3.74, -1.03, 0.97], "O139": [-5.1, 1.06, -1.27], "Si172": [-5.6, -0.49, -1.5], "Hf1": [-5.27, 2.48, 0.43]}}, "change of HSE06's formation energy in a cell of twice the area, eV": 0.0, "higher_forms_without_the_electronic_search": {"r²SCAN": [{"eV_higher": 0.05, "net_spin_moment_mu_B": 1, "new_bonds_angstrom": {"O126–Al268": 1.85, "O131–Al268": 1.76, "O203–Al268": 1.71, "O209–Al268": 1.9}}]}}, {"charge": "−1", "formation_energy_eV": {"HSE06": 5.79, "HISS": 6.52, "r²SCAN": 5.02}, "in_HSE06": {"net_spin_moment_mu_B": 0, "atoms": [{"atom": "Al268", "bonds_angstrom": {"O203": 1.709, "O131": 1.724, "O126": 1.856, "O209": 1.892}, "bond_angles_degrees": [88.8, 105.6, 106.2, 106.4, 113.2, 135.3], "iao_charge": 1.32}], "new_bonds_angstrom": {"O126–Al268": 1.86, "O131–Al268": 1.72, "O203–Al268": 1.71, "O209–Al268": 1.89}, "largest_move_of_a_host_atom_angstrom": {"within 5 Å": 0.53, "beyond": 0.15}, "included_correction_for_periodic_images_eV": 0.06, "near_atoms_angstrom": {"Al268": [0.03, 0.02, -0.04], "O203": [-0.46, -0.43, -1.61], "O131": [1.7, 0.43, 0.06], "O126": [-0.19, -1.49, 1.03], "O209": [-0.89, 1.65, -0.25], "Si180": [-2.34, 1.46, -0.99], "O120": [-0.59, 1.95, 2.17], "O137": [-2.92, 0.02, -0.61], "Si188": [-0.69, -1.48, -2.74], "O101": [-2.27, -0.27, 2.25], "O143": [2.3, -2.42, -0.35], "Hf7": [2.96, 1.43, 1.05], "Hf8": [0.86, -3.31, 0.73], "O134": [0.24, -2.76, -2.38], "O99": [2.05, 1.05, 2.88], "Hf14": [-1.2, -1.85, 3.0], "Hf9": [-1.42, 3.44, 0.98]}}, "change of HSE06's formation energy in a cell of twice the area, eV": 0.0, "higher_forms_without_the_electronic_search": {"r²SCAN": [{"eV_higher": 0.26, "net_spin_moment_mu_B": 0, "new_bonds_angstrom": {"O126–Al268": 1.8, "O131–Al268": 1.71, "O143–Al268": 1.87, "O203–Al268": 1.71}}, {"eV_higher": 0.78, "net_spin_moment_mu_B": 0, "new_bonds_angstrom": {"O120–Al268": 1.88, "O126–Al268": 1.85, "O131–Al268": 1.72, "Si180–O203": 1.64, "O209–Al268": 1.88}, "broken_bonds_angstrom": {"Si180–O217": 2.8}}, {"eV_higher": 1.29, "net_spin_moment_mu_B": 0, "new_bonds_angstrom": {"Hf2–O131": 2.05, "O126–Al268": 1.79, "O137–Al268": 1.93, "O203–Al268": 1.71, "O209–Al268": 1.9}}]}}], "to_add_to_HSE06's_formation_energies_eV": {"with Hf from monoclinic HfO₂ that is in equilibrium with the element O": -10.91}, "charges_tried_and_not_held": {"r²SCAN": {"+1": "a hole lay in the stack's own filled states, wholly or in part"}}, "agreement_of_the_functionals": {"formation_energies_of_one_sign": "3 of 3"}, "run_times": ["r²SCAN relaxation in our DFT code (267 atoms): 128 s on 16 vCPUs (AMD EPYC).", "search of the defect's forms with the learned potential PET-MAD, 2 runs (267 atoms): 202 to 307 s each on 16 vCPUs (AMD EPYC).", "r²SCAN single point with a search for lower states in our DFT code (267 atoms): 174 s on 32 vCPUs (AMD EPYC).", "r²SCAN rough single points on the proposed forms in our DFT code, 3 runs (267 atoms): 337 to 389 s each on 16 vCPUs (AMD EPYC 9755).", "r²SCAN relaxation in our DFT code, 16 runs (267 atoms): 14 to 50 s each on one H100.", "relaxations with a learned potential, and not DFT, 4 runs (267 atoms): 8 to 13 s each on one shared H100.", "r²SCAN single point with a search for lower states in our DFT code, 2 runs (267 atoms): 18 to 20 s each on one H100.", "HSE06 relaxation in our DFT code (267 atoms): 445 s on 32 vCPUs (AMD EPYC).", "HSE06 single point with a search for lower states in our DFT code (267 atoms): 61 s on one H200.", "HSE06 relaxation in our DFT code, 8 runs (267 to 534 atoms): 29 to 151 s each on one H100.", "HSE06 single point with a search for lower states in our DFT code, 6 runs (267 atoms): 58 to 211 s each on one H100.", "HISS single point with a search for lower states in our DFT code, 3 runs (267 atoms): 76 to 95 s each on one H100.", "HISS single point with a search for lower states in our DFT code (267 atoms): 89 s on one H200.", "TASK single point with a search for lower states in our DFT code, 3 runs (267 atoms): 19 to 24 s each on one H100.", "TASK single point with a search for lower states in our DFT code (267 atoms): 20 s on one H200."]}